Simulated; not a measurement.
{"series": "Ions by the loss of Me from MoCpₙMe, in the gas", "what_changes": "the number of Cp ligands, n", "about": "These values are gathered from the members' own records, and the series may have further members that aren't given here. A pair of members is compared in the methods that have both. The methods disagree on it if two put it in opposite orders, each by more than any stated margin, and it's otherwise too close to tell if one is within that margin. Signs are counted likewise. A percentage is null where the mean size is within the margin. Agreement between methods doesn't show that they're right.", "quantities": [{"quantity": "the threshold at 0 K of dissociative attachment, with the electron on what is lost, in eV", "methods_and_checks": ["A threshold is the least energy that an electron has to bring for the parts at rest, with no barrier or resonance calculated, and a negative one means that the step gives out energy. Single points in PySCF, in a triple-zeta basis with diffuse functions (quadruple zeta for CCSD(T)), on ωB97X-D3(BJ) structures, with a shared spin–orbit shift and, unless the value is vertical, zero-point energy. A member may never have been made. Each ion has the lowest form that any start reached. Other isomers weren't searched for, and may lie lower. Thresholds of attachment aren't checked against measurements."], "members": [{"member": "e⁻ + MoMe → Mo + CH3⁻", "ωB97M-V": 2.02, "PBE0-D3(BJ)": 2.12, "r²SCAN-D4": 2.07, "B2GP-PLYP-D3(BJ)": 2.15, "CCSD(T)": 1.98}, {"member": "e⁻ + MoCpMe → MoCp + CH3⁻", "ωB97M-V": 2.98, "PBE0-D3(BJ)": 3.06, "r²SCAN-D4": 2.95, "B2GP-PLYP-D3(BJ)": 3.21, "CCSD(T)": 3.1}, {"member": "e⁻ + MoCp2Me → MoCp2 + CH3⁻", "ωB97M-V": 1.74, "PBE0-D3(BJ)": 1.8, "r²SCAN-D4": 1.8, "B2GP-PLYP-D3(BJ)": 1.95}], "agreement": {"margin": 0.05, "all methods": {"on_each_member's_sign": {"agree": 3, "disagree": 0}, "on_each_pair's_order": {"agree": 3, "disagree": 0}}, "PBE0-D3(BJ) against ωB97M-V": {"on_each_member's_sign": {"agree": 3, "disagree": 0}, "on_each_pair's_order": {"agree": 3, "disagree": 0}, "mean_difference": 0.08, "mean_absolute_difference_as_percent_of_the_mean_size": 3.6, "mean_absolute_difference_in_changes_between_members_as_percent_of_their_mean_size": 3.2}, "r²SCAN-D4 against ωB97M-V": {"on_each_member's_sign": {"agree": 3, "disagree": 0}, "on_each_pair's_order": {"agree": 3, "disagree": 0}, "mean_difference": 0.0267, "mean_absolute_difference_as_percent_of_the_mean_size": 2.1, "mean_absolute_difference_in_changes_between_members_as_percent_of_their_mean_size": 7.3}, "B2GP-PLYP-D3(BJ) against ωB97M-V": {"on_each_member's_sign": {"agree": 3, "disagree": 0}, "on_each_pair's_order": {"agree": 3, "disagree": 0}, "mean_difference": 0.19, "mean_absolute_difference_as_percent_of_the_mean_size": 8.5, "mean_absolute_difference_in_changes_between_members_as_percent_of_their_mean_size": 8.1}, "CCSD(T) against ωB97M-V": {"on_each_member's_sign": {"agree": 2, "disagree": 0}, "on_each_pair's_order": {"agree": 1, "disagree": 0}, "mean_difference": 0.04, "mean_absolute_difference_as_percent_of_the_mean_size": 3.2, "mean_absolute_difference_in_changes_between_members_as_percent_of_their_mean_size": 16.7}}}, {"quantity": "the threshold at 0 K of dissociative ionisation, in eV", "methods_and_checks": ["A threshold is the least energy that an electron has to bring for the parts at rest, with no barrier or resonance calculated, and a negative one means that the step gives out energy. Single points in PySCF, in a triple-zeta basis with diffuse functions (quadruple zeta for CCSD(T)), on ωB97X-D3(BJ) structures, with a shared spin–orbit shift and, unless the value is vertical, zero-point energy. A member may never have been made. Each ion has the lowest form that any start reached. Other isomers weren't searched for, and may lie lower. The check that follows covers only the members that are marked as within it. On 16 measured thresholds of dissociative ionisation (of halomethanes, three hydrides and three carbonyls), ωB97M-V is off by a mean of 0.25 eV (2.1%), which passes the limit of 3% that was set beforehand, as do its trends."], "members": [{"member": "e⁻ + MoMe → Mo⁺ + CH3 + 2 e⁻", "ωB97M-V": 8.99, "PBE0-D3(BJ)": 9.24, "r²SCAN-D4": 9.42, "B2GP-PLYP-D3(BJ)": 9.07, "CCSD(T)": 9.12}, {"member": "e⁻ + MoCpMe → MoCp⁺ + CH3 + 2 e⁻", "ωB97M-V": 8.78, "PBE0-D3(BJ)": 8.77, "r²SCAN-D4": 8.75, "B2GP-PLYP-D3(BJ)": 8.79, "CCSD(T)": 8.92}, {"member": "e⁻ + MoCp2Me → MoCp2⁺ + CH3 + 2 e⁻", "ωB97M-V": 7.66, "PBE0-D3(BJ)": 7.53, "r²SCAN-D4": 7.51, "B2GP-PLYP-D3(BJ)": 7.81}], "agreement": {"margin": 0.05, "all methods": {"on_each_member's_sign": {"agree": 3, "disagree": 0}, "on_each_pair's_order": {"agree": 3, "disagree": 0}}, "PBE0-D3(BJ) against ωB97M-V": {"on_each_member's_sign": {"agree": 3, "disagree": 0}, "on_each_pair's_order": {"agree": 3, "disagree": 0}, "mean_difference": 0.0367, "mean_absolute_difference_as_percent_of_the_mean_size": 1.5, "mean_absolute_difference_in_changes_between_members_as_percent_of_their_mean_size": 28.6}, "r²SCAN-D4 against ωB97M-V": {"on_each_member's_sign": {"agree": 3, "disagree": 0}, "on_each_pair's_order": {"agree": 3, "disagree": 0}, "mean_difference": 0.0833, "mean_absolute_difference_as_percent_of_the_mean_size": 2.4, "mean_absolute_difference_in_changes_between_members_as_percent_of_their_mean_size": 43.6}, "B2GP-PLYP-D3(BJ) against ωB97M-V": {"on_each_member's_sign": {"agree": 3, "disagree": 0}, "on_each_pair's_order": {"agree": 3, "disagree": 0}, "mean_difference": 0.08, "mean_absolute_difference_as_percent_of_the_mean_size": 0.9, "mean_absolute_difference_in_changes_between_members_as_percent_of_their_mean_size": 10.5}, "CCSD(T) against ωB97M-V": {"on_each_member's_sign": {"agree": 2, "disagree": 0}, "on_each_pair's_order": {"agree": 1, "disagree": 0}, "mean_difference": 0.135, "mean_absolute_difference_as_percent_of_the_mean_size": 1.5, "mean_absolute_difference_in_changes_between_members_as_percent_of_their_mean_size": 4.8}}}, {"quantity": "the threshold at 0 K of dissociative attachment, with the electron on what remains, in eV", "methods_and_checks": ["A threshold is the least energy that an electron has to bring for the parts at rest, with no barrier or resonance calculated, and a negative one means that the step gives out energy. Single points in PySCF, in a triple-zeta basis with diffuse functions (quadruple zeta for CCSD(T)), on ωB97X-D3(BJ) structures, with a shared spin–orbit shift and, unless the value is vertical, zero-point energy. A member may never have been made. Each ion has the lowest form that any start reached. Other isomers weren't searched for, and may lie lower. Thresholds of attachment aren't checked against measurements."], "members": [{"member": "e⁻ + MoMe → Mo⁻ + CH3", "ωB97M-V": 1.46, "PBE0-D3(BJ)": 1.7, "r²SCAN-D4": 1.62, "B2GP-PLYP-D3(BJ)": 1.53, "CCSD(T)": 1.33}, {"member": "e⁻ + MoCpMe → MoCp⁻ + CH3", "ωB97M-V": 2.09, "PBE0-D3(BJ)": 2.02, "r²SCAN-D4": 1.76, "B2GP-PLYP-D3(BJ)": 2.21, "CCSD(T)": 2.03}, {"member": "e⁻ + MoCp2Me → MoCp2⁻ + CH3", "ωB97M-V": 1.34, "PBE0-D3(BJ)": 1.24, "r²SCAN-D4": 1.17, "B2GP-PLYP-D3(BJ)": 1.14}], "agreement": {"margin": 0.05, "all methods": {"on_each_member's_sign": {"agree": 3, "disagree": 0}, "on_each_pair's_order": {"agree": 3, "disagree": 0}}, "PBE0-D3(BJ) against ωB97M-V": {"on_each_member's_sign": {"agree": 3, "disagree": 0}, "on_each_pair's_order": {"agree": 3, "disagree": 0}, "mean_difference": 0.0233, "mean_absolute_difference_as_percent_of_the_mean_size": 8.4, "mean_absolute_difference_in_changes_between_members_as_percent_of_their_mean_size": 45.3}, "r²SCAN-D4 against ωB97M-V": {"on_each_member's_sign": {"agree": 3, "disagree": 0}, "on_each_pair's_order": {"agree": 3, "disagree": 0}, "mean_difference": -0.113, "mean_absolute_difference_as_percent_of_the_mean_size": 13.5, "mean_absolute_difference_in_changes_between_members_as_percent_of_their_mean_size": 65.3}, "B2GP-PLYP-D3(BJ) against ωB97M-V": {"on_each_member's_sign": {"agree": 3, "disagree": 0}, "on_each_pair's_order": {"agree": 3, "disagree": 0}, "mean_difference": -0.00333, "mean_absolute_difference_as_percent_of_the_mean_size": 8.0, "mean_absolute_difference_in_changes_between_members_as_percent_of_their_mean_size": 42.7}, "CCSD(T) against ωB97M-V": {"on_each_member's_sign": {"agree": 2, "disagree": 0}, "on_each_pair's_order": {"agree": 1, "disagree": 0}, "mean_difference": -0.095, "mean_absolute_difference_as_percent_of_the_mean_size": 5.4, "mean_absolute_difference_in_changes_between_members_as_percent_of_their_mean_size": 11.1}}}]}